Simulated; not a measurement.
{"formula": "DyRu2Si2", "space_group": "I4/mmm", "property": "phonon-limited electrical resistivity", "method": {"name": "Harmonic phonons and their coupling to the electrons by linear response in r²SCAN, without spin–orbit coupling, and then the Boltzmann equation, whose result our own script scales to the converged plasma energy", "program": "our DFT code", "known_error": "In our tests it gave 0.35 to 1.6 times the measured resistivities of 37 compounds, and typically 0.85 times, but no crystal in those tests has 4f moments."}, "notes": ["The mesh of phonons stands for a supercell 12 Å wide. The electrons' smearing of 0.4 eV, with which the phonons were calculated, can hide a weak charge-density wave. For the sums over the Fermi surface, the phonons and their coupling were interpolated onto a much denser mesh.", "The resistivity that is given without an axis is the inverse of the conductivity's mean over directions, the mean free path is a mean too, and the plasma energy a root mean square.", "The 4f moments of Dy, which would scatter the carriers too, are left out.", "In our tests on 20 superconductors, λ in r²SCAN was typically 1.5 times the value inferred from experiment.", "The remaining notes are on the crystal's structure and ground state.", "Dy is calculated as trivalent, with its 4f electrons held in the core, so their moment and levels are left out. Its PAW file is pslibrary's, regenerated with an added f projector that was set by agreement with VASP."], "caution": "Some of these results are doubtful; see the notes after them.", "values": {"resistivity_300K_microohm_cm": 15, "resistivity_by_axis_300K_microohm_cm": {"a": 19, "c": 11}, "resistivity_rise_300K_percent_per_K": 0.38, "resistivity_77K_microohm_cm": 2.2, "resistivity_of_8nm_wire_along_best_of_three_axes_300K_microohm_cm": 22, "current_weighted_mean_free_path_300K_nm": 9.1, "drude_lifetime_300K_fs": 14, "electronic_thermal_conductivity_by_wiedemann_franz_300K_W_per_m_K": 48, "plasma_energy_eV": 4.7, "plasma_energy_by_axis_eV": {"a": 4.2, "c": 5.6}, "root_mean_square_fermi_speed_1e6_m_per_s": 0.59, "states_of_both_spins_at_fermi_level_per_eV_per_atom": 0.41, "electron_phonon_coupling_lambda": 0.3, "transport_electron_phonon_coupling": 0.31, "phonon_energy_below_which_half_of_the_transport_coupling_lies_meV": 16, "phonon_energy_below_which_half_of_the_resistivity_at_77K_lies_meV": 13}, "structure": {"cell": {"a": 4.162, "c": 9.508}, "sites": [["Dy", "2a", 0, 0, 0], ["Ru", "4d", 0, 0.5, 0.25], ["Si", "4e", 0, 0, 0.3675]], "relaxed_in": "r²SCAN", "starting_structure": "a measured one from the Crystallography Open Database"}, "ground_state": {"method": "r²SCAN", "program": "our DFT code", "energy_above_hull_meV_per_atom": 0, "magnetic_order_without_4f_moments": "none"}, "notes_on_the_results": {"notes": ["In μΩ cm, the resistivity is 1207 times the transport coupling, λ_tr, over the square of the plasma energy in eV, times 0.93 for how fully 300 K excites the phonons, and times 0.99 for the rest: the current favours the states that scatter least, and the bands change within kT of the Fermi level. The rise with temperature and the value at 77 K are by Ziman's formula, which at 77 K lay 10 to 80% above the full Boltzmann equation in our tests.", "The wire is a square one along c, the best of three directions at right angles, whose walls scatter every electron diffusely. Wires in other directions may differ: in our two tests on cubic metals, they gave up to 7% more in NiAl, and about twice as much in ReO₃.", "The mean free path isn't scaled to the converged plasma energy, and its convergence with the mesh for the Fermi surface wasn't checked. With an eighth of the points on the mesh for the Fermi surface, the resistivity comes out within 1%, and the wire's differs by under 1%. The full mesh's density of states is within 3% of the converged one. The phonons' own mesh wasn't refined. At q = (0.5, 0, 0.5) in the reciprocal axes of the cell that is given, where a distortion would double the primitive cell, the phonons are merely interpolated, so an instability there could be missed."]}, "run_times": {"this_property": ["Our DFT code, r²SCAN single point, 2 runs (5 atoms): 5 s (128 k-points) and 5 s (1,152 k-points) on 4 vCPUs (AMD EPYC).", "Our DFT code, r²SCAN relaxation (5 atoms, 512 k-points, 2 steps): 9 s on 4 vCPUs (AMD EPYC).", "Our DFT code, r²SCAN DFPT electron–phonon coupling with its ground state, Boltzmann resistivity and Eliashberg equations (5 atoms, 432 k-points, 16-point q-mesh, 16,000-point fine k- and q-mesh): 39 min on 16 vCPUs (AMD EPYC).", "Together these used 11 vCPU-hours."]}}